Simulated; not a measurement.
{"formula": "ZrSe3", "space_group": "P2_1/m", "property": "relaxed structure and ground state", "method": {"name": "PBEsol", "program": "VASP 6.6.1", "in_general": "The crystal is relaxed with density functional theory in VASP, a plane-wave PAW code, using PBEsol, a GGA functional, with spin. DFT starts from a learned potential's guess (PET-MAD or PET-OMat) where that lies near the starting structure, and from the starting structure too where the guess goes far. A few collinear magnetic orders are tried wherever a moment survives, and the relaxation keeps the starting symmetry unless such an order lowers it. All this is at 0 K, for perfectly ordered crystals, without zero-point energy, spin–orbit coupling, a Hubbard U or long-range dispersion forces. VASP gives the energies, forces and stresses, and our own optimiser moves the atoms and the cell, with the stress corrected for the finite cutoff."}, "structure": {"cell": {"a": 5.345, "b": 3.72, "c": 9.497, "beta": 97.17}, "sites": [["Zr", "2e", 0.2152, 0.25, 0.343], ["Se", "2e", 0.0483, 0.25, 0.8245], ["Se", "2e", 0.6037, 0.25, 0.8297], ["Se", "2e", 0.7374, 0.25, 0.445]], "relaxed_in": "PBEsol", "starting_structure": "a measured one from the Crystallography Open Database", "before_relaxation": {"space_group": "P2_1/m", "cell": {"a": 5.41, "b": 3.77, "c": 9.45, "beta": 97.5}, "sites": [["Zr", "2e", 0.215, 0.25, 0.343], ["Se", "2e", 0.045, 0.25, 0.825], ["Se", "2e", 0.612, 0.25, 0.831], ["Se", "2e", 0.736, 0.25, 0.447]]}}, "values": {"volume_Å3_per_atom": 23.42, "density_g_per_cm3": 5.82, "formation_energy_eV_per_atom": -1.089, "band_gap_eV": 0.0, "magnetic_order": "none"}, "measured": ["Measured at an unlisted temperature: a = 5.410 Å, b = 3.770 Å, c = 9.450 Å and β = 97.50° (Naturwissenschaften 45, 416, 1958; COD 1538873). The relaxed volume is 1.9% smaller. In the measured cell, the relaxed fractional coordinates put every atom within 0.05 Å of its measured place."], "notes_on_the_results": {"notes": ["Relaxed ZrSe₃: space group P2_1/m, 8 atoms in the primitive cell, 23.42 Å³ per atom, 5.82 g/cm³", "Neighbours: Zr has 8 Se at 2.72 to 2.84 Å. Se1 has 1 Se at 2.38 Å and 2 Zr at 2.72 Å. Se2 has 1 Se at 2.38 Å and 2 Zr at 2.74 Å. Se3 has 4 Zr (2 at 2.73 and 2 at 2.84 Å). The shortest Zr–Zr distance is 3.72 Å.", "The strongest bonds, judged by their lengths, form layers, and the shortest contact between those is Se–Se at 3.91 Å.", "Formation energy: −1.089 eV per atom, from hcp Zr (space group P6_3/mmc) and trigonal Se (space group P3_121).", "Magnetism: no moments. No lower state came from starting with parallel spins.", "Band gap (PBEsol): none, or under 0.05 eV, as the valence and conduction bands touch or nearly do. The density of states at the Fermi level, averaged over about 0.1 eV, is 0.08 per eV per atom."]}, "run_times": {"this_calculation": ["VASP, PBEsol single point, 3 runs (8 atoms, light settings): from 23 s (140 k-points) to 72 s (140 k-points, spin-polarised) on 16 vCPUs, summing to 2.1 min.", "The learned potential PET-OMat, finite-difference Hessian to precondition DFT's relaxation, 3 runs (8 atoms): 12 to 13 s each on 4 vCPUs (AMD EPYC), summing to 38 s.", "VASP, PBEsol relaxation, 3 runs (8 atoms): from 78 s (120 k-points, 3 steps) to 3.3 min (252 k-points, 3 steps) on 16 vCPUs, summing to 6.5 min.", "VASP, PBEsol single point with band energies (8 atoms, 252 k-points, bands at 841 k-points): 3.7 min on 16 vCPUs (Intel Xeon).", "Together these used 3.3 vCPU-hours."]}}